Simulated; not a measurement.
{"formula": "BaIr2O6", "space_group": "R3", "property": "magnetic moments under pressure", "method": {"name": "r²SCAN, from cells of slightly less and more volume with the shape and atoms relaxed, at 0 K", "program": "The DFT code (and the DFT code for the ground state's spin–orbit coupling)", "known_error": "In our tests of r²SCAN on three strongly magnetic metals, the net moment's fall with pressure was within 12% of the measured one in two of them, but three times too small in YFe₂, and in 29 crystals whose d ln m/d ln V was 1 or more, another meta-GGA found no magnetic order in half, and typically differed by a factor of two in the rest."}, "notes": ["The values leave out spin–orbit coupling.", "The remaining notes are on the crystal's structure and ground state.", "Without a U, r²SCAN can turn an insulating oxide or halide with moments into a metal.", "The magnetic orders were compared without spin–orbit coupling, which is strong on Ir, and can change which is lowest.", "r²SCAN can give a metal moments that are too large, or that the real one lacks, and can choose the wrong order."], "caution": "The crystal's structure or ground state is in some doubt; see the notes after the results.", "values": {"log_moment_slope_with_log_volume": null, "hydrostatic_bulk_modulus_GPa": 89.4}, "structure": {"cell": {"a": 13.362, "c": 8.107}, "sites": [["Ba", "9b", 0.089, 0.5469, 0], ["Ir", "9b", 0.0569, 0.6059, 0.5564], ["Ir", "9b", 0.1168, 0.389, 0.6781], ["O", "9b", 0.0018, 0.6401, 0.7638], ["O", "9b", 0.0065, 0.3491, 0.1586], ["O", "9b", 0.0783, 0.2079, 0.0207], ["O", "9b", 0.0876, 0.5448, 0.3555], ["O", "9b", 0.1973, 0.7504, 0.5379], ["O", "9b", 0.2116, 0.7871, 0.8811]], "relaxed_in": "r²SCAN", "starting_structure": "a calculated one from the Materials Project"}, "ground_state": {"method": "r²SCAN", "program": "The DFT code, and the DFT code for spin–orbit coupling, in r²SCAN's locally collinear form", "energy_above_hull_meV_per_atom": 44, "magnetic_order": "antiferromagnetic"}, "notes_on_the_results": {"notes": ["With 2% less and more volume (steps of 0.02 in ln V), and the shape and atoms relaxed, in the same magnetic order, the pressure changes by +1.85 and −1.72 GPa, which is a bulk modulus of 89.4 GPa. Each 1% of volume changes a by 0.34% and c by 0.31%.", "The remaining notes are on the crystal's structure and ground state.", "Another structure of this formula, one from OQMD in space group P-31m, lies 23 meV per atom below the crystal.", "By the formula's charges, its Ir has four 5d electrons, and in an octahedron spin–orbit coupling usually leaves such an ion with no moment (J = 0). So the real crystal may well have no moments on Ir, and no order of them. In our tests K₂OsBr₆ and Ba₂YIrO₆ kept their moments even with the coupling, though both are really non-magnetic (Warzanowski et al., doi:10.1103/PhysRevB.108.125120, 2023; and Hammerath et al., arXiv:1707.06027, 2017).", "Spin–orbit coupling takes the ground state's largest spin moment from 0.46 to 0.32 μB.", "The run with the coupling was started afresh, and also from larger moments. The starts ended within 0.1 meV per atom of each other, and the first is given. With the coupling, single spins ended up to 70° from their starting order and axis, so its changes include that.", "With spin–orbit coupling, Ir's spin density can point many ways within each atom, and r²SCAN has no unique form for that. The run with it takes the locally collinear form, which follows the spin's direction at each point. The gap and Ir's spin can depend strongly on that choice, and on the code. The projected form, which is the DFT code's default and takes only the spin along one axis, tends to give narrower gaps, and the multicollinear form wider ones. None is known to be the most accurate."]}, "run_times": {"this_property": ["r²SCAN relaxation in a fixed cell, 5 runs (54 atoms, 108 k-points, spin-polarised): from 2.7 min (3 steps) to 4.1 min (5 steps) on 16 vCPUs (AMD EPYC), summing to 17 min."]}}